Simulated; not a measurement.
{"formula": "C18H13Cl2N3OS", "space_group": "P-1", "property": "effective masses", "method": {"name": "r²SCAN+rVV10 without spin–orbit coupling or phonons, as the bare bands' conductivity masses, averaged over each edge's carriers at 300 K", "program": "The DFT code and BoltzTraP2 26.3.1"}, "notes": ["A carrier's mass is the harmonic mean over directions.", "The distance to the next band is the least at one k-point, among the states within 0.1 eV of the edge.", "A density-of-states mass gives the effective density of states at 300 K, and can lie under the conductivity mass where a band isn't parabolic.", "Values are capped at 50 mₑ. A heavier mass is only rough, and the interpolation's noise can make it far too light.", "Coordinates of k are in the reciprocal axes of the conventional cell.", "The remaining notes are on the crystal's structure and ground state.", "In a crystal of molecules, the gap in r²SCAN+rVV10 was typically 35 to 45% narrower than by G₀W₀ in our tests."], "values": {"electron_mass_mₑ": 10, "electron_masses_by_direction_mₑ": {"at 6° from a": 4.2, "at 20° from [011]": 36, "at 27° from [11−1]": 45}, "electron_density_of_states_mass_mₑ": 7.5, "effective_density_of_conduction_states_at_300_K_per_cm3": 5.2e+20, "conduction_bottom_at": "zone-boundary point k = (0.5, 0, −0.5)", "distance_to_the_next_conduction_band_eV": 0.1, "hole_mass_mₑ": 33, "hole_masses_by_direction_mₑ": {"at 21° from [101]": 14, "at 16° from [1−1−1]": "over 50", "at 26° from [110]": "over 50"}, "hole_density_of_states_mass_mₑ": 14, "effective_density_of_valence_states_at_300_K_per_cm3": 1.3e+21, "valence_top_at": "near k = (0.16, 0, 0.07)", "distance_to_the_next_valence_band_eV": 0.18}, "structure": {"cell": {"a": 8.199, "b": 8.064, "c": 14.302, "alpha": 98.93, "beta": 92.07, "gamma": 120.77}, "sites": [["C", "2i", 0.0027, 0.1493, 0.3936], ["C", "2i", 0.0128, 0.7637, 0.1882], ["C", "2i", 0.0615, 0.8026, 0.7637], ["C", "2i", 0.1041, 0.3731, 0.6458], ["C", "2i", 0.082, 0.6848, 0.336], ["C", "2i", 0.1195, 0.8515, 0.6761], ["C", "2i", 0.1211, 0.2424, 0.2185], ["C", "2i", 0.1252, 0.7299, 0.9093], ["C", "2i", 0.1377, 0.754, 0.252], ["C", "2i", 0.1729, 0.2938, 0.7932], ["C", "2i", 0.1858, 0.1995, 0.3751], ["C", "2i", 0.2285, 0.361, 0.7085], ["C", "2i", 0.2185, 0.6771, 0.4051], ["C", "2i", 0.2451, 0.2436, 0.288], ["C", "2i", 0.2853, 0.7269, 0.9598], ["C", "2i", 0.3061, 0.2858, 0.8598], ["C", "2i", 0.4154, 0.2398, 0.9844], ["C", "2i", 0.4915, 0.3362, 0.8476], ["H", "2i", -0.0011, 0.5802, 0.8908], ["H", "2i", 0.0455, 0.8891, 0.5392], ["H", "2i", 0.0586, 0.8165, 0.1231], ["H", "2i", 0.0881, 0.8242, 0.9558], ["H", "2i", 0.153, 0.4288, 0.5815], ["H", "2i", 0.1663, 0.273, 0.1497], ["H", "2i", 0.145, 0.5946, 0.4593], ["H", "2i", 0.2822, 0.8029, 0.2364], ["H", "2i", 0.3298, 0.8253, 0.4423], ["H", "2i", 0.2905, 0.6079, 0.3691], ["H", "2i", 0.3704, 0.4035, 0.6906], ["H", "2i", 0.3862, 0.2757, 0.2739], ["H", "2i", 0.423, 0.6136, 0.2087], ["O", "2i", 0.1909, 0.8051, 0.8262], ["N", "2i", 0.2597, 0.226, 0.9462], ["N", "2i", 0.273, 0.6733, 0.0413], ["N", "2i", 0.4411, 0.6939, 0.072], ["S", "2i", 0.4972, 0.1967, 0.086], ["Cl", "2i", 0.3424, 0.2064, 0.4629], ["Cl", "2i", 0.3484, 0.9146, 0.6556]], "relaxed_in": "r²SCAN+rVV10", "starting_structure": "a measured one from the Crystallography Open Database"}, "ground_state": {"method": "r²SCAN+rVV10", "program": "dft", "energy_above_hull_meV_per_atom": 333, "magnetic_order": "none"}, "notes_on_the_results": {"notes": ["The valence band comes within 0.02 eV of its top at the zone-boundary point k = (0.5, 0, −0.5) too.", "Holes, whose edge lies at a point near k = (0.16, 0, 0.07): 13.9 mₑ at 21° from [101], 68 at 16° from [1−1−1] and 280 at 26° from [110], with a harmonic mean of 33.3. Their band comes within 0.02 eV of that edge at the zone-boundary point k = (0.5, 0, −0.5), where the gap counts as direct. Their density-of-states mass, with all bands and valleys, is 13.8 mₑ. At the edge's own wavevector, the next band lies 0.26 eV lower. Among the states within 0.1 eV of the edge, that vertical distance falls to about 0.18 eV.", "The remaining notes are on the crystal's structure and ground state.", "Its volume ends 7% smaller than in the measured structure from which it began. The calculation leaves out thermal and zero-point expansion."], "on_the_method": {"known_error": "We have no test on crystals of molecules or on bands as narrow as its electrons' and holes', whose masses depend strongly on the functional, and whose real carriers often hop as small polarons."}}, "run_times": {"this_property": ["r²SCAN+rVV10 single point with band energies, 5 runs (76 atoms, 18 k-points): from 8 s (bands at 2 k-points) to 66 s (bands at 320 k-points) on 16 vCPUs (AMD EPYC), summing to 3.4 min.", "BoltzTraP2, band interpolation and Boltzmann transport (76 atoms, 5 bands, 224 irreducible k-points): 3 s on 4 vCPUs (AMD EPYC).", "Together these used 54 vCPU-minutes."]}}